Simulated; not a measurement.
{"formula": "La3Au7Ge4", "space_group": "C2/m", "property": "core-level shift in X-ray photoemission", "of": {"line": "La 3d", "reference": "fcc lanthanum, in space group 225"}, "method": {"name": "r²SCAN without spin–orbit coupling, with a core electron lifted to the Fermi level on one atom in a supercell of 42 atoms, and the valence electrons relaxed (ΔSCF). Our own script subtracts the reference crystal's result", "program": "VASP 6.6.1", "known_error": "We have set no line of La against a measurement, and it may miss by more than other elements' did. In our tests on 43 lines of metals it missed the measured shifts by 0.3 eV on average, and Pd's and Pt's in intermetallics were about 0.6 too high."}, "notes": ["A real line of La is often split, since a hole can change the filling of the f shell or couple to it, and this gives only one energy for it. The shell needn't screen the hole here as it does in the reference, which can itself shift the line by 1 eV or more. In our tests, a second code's shift was 0.7 eV lower than VASP's for La in LaN, and 1.2 for Ce in CeO₂.", "The sites of La are numbered as the structure lists them, and a value without a site is the mean over its atoms.", "A positive shift is a higher binding energy than the reference's. The initial-state part is from the level's depth in the ground state, and the screening part is positive where the hole is screened less well than in the reference. Satellites, vibrations and surfaces are left out.", "The level's depth is from the crystal's own cell, and the screening part from two runs of the supercell with the same settings, with the hole and without. There the hole's atom is a species of its own, and the others may have softer PAW files.", "The reference was calculated at its structure as relaxed in r²SCAN."], "structure": {"cell": {"a": 16.578, "b": 4.475, "c": 9.754, "beta": 125.68}, "sites": [["La", "2a", 0, 0, 0], ["La", "4i", 0.3099, 0, 0.3082], ["Au", "2c", 0, 0, 0.5], ["Au", "4i", 0.1465, 0, 0.4084], ["Au", "4i", 0.3338, 0, 0.974], ["Au", "4i", 0.4906, 0, 0.6978], ["Ge", "4i", 0.1306, 0, 0.8481], ["Ge", "4i", 0.3318, 0, 0.7073]], "relaxed_in": "r²SCAN", "starting_structure": "a calculated one from the Alexandria database"}, "values": {"binding_energy_shift_eV": 0.24, "initial_state_part_eV": -0.05, "screening_part_eV": 0.29, "binding_energy_shift_by_site_eV": {"La1": 0.2, "La2": 0.26}, "initial_state_part_by_site_eV": {"La1": 0.24, "La2": -0.2}, "screening_part_by_site_eV": {"La1": -0.04, "La2": 0.46}, "counted_from": "the Fermi level", "reference_counted_from": "the Fermi level"}, "ground_state": {"method": "r²SCAN", "program": "our DFT code", "energy_above_hull_meV_per_atom": 30, "magnetic_order": "none"}, "notes_on_the_results": {"notes": ["Only the shift is given, since we have no measured line of the reference to set a scale."]}, "run_times": {"this_property": ["VASP, r²SCAN ground state with its core levels, 2 runs: 25 s (1 atom, 18×18×18 k-mesh) and 19 min (14 atoms, 324 k-points) on 16 vCPUs.", "VASP, r²SCAN ΔSCF core-level binding energy from a ground state and a core-hole run, 3 runs: from 32 min (27 atoms, 3×3×3 k-mesh) to 5.3 h (42 atoms, 32 k-points) on 16 vCPUs, summing to 9.2 h.", "Together these used 152 vCPU-hours.", "Its runs, timed or not, include those on its reference."]}}